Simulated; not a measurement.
{"formula": "BaSr3Ti4O12", "space_group": "I4mm", "property": "barrier to an ion's migration", "of": {"ion": "Ba", "charge": 2, "mechanism": "vacancy", "path": "the easiest"}, "method": {"name": "a search for hops in the learned potential PET-MAD, which gave no path to be calculated in r²SCAN", "program": "UPET 0.3.1 and ASE 3.30", "known_error": "For doubly charged ions in crystals without moments we have compared only four barriers with measurements, which plain r²SCAN missed by 0.1 to 0.3 eV, three of them too low."}, "notes": ["The search ran in the learned potential PET-MAD, in a supercell of 80 atoms that repeats every 11.1 Å, with the crystal's lattice held. The potential has no notion of charge.", "Every barrier, place, length and energy here, but the perfect crystal's, comes from structures that the learned potential relaxed and DFT didn't.", "Within one search, any second potential only recalculates the energies, with no atom moved, and its figures aren't given here.", "The remaining notes are on the crystal's structure and ground state.", "The gap in r²SCAN is typically 20 to 30% too narrow, by our tests."], "values": {"barrier_eV": null}, "structure": {"cell": {"a": 7.844, "c": 7.927}, "sites": [["Ba", "2a", 0, 0, 0.0004], ["Sr", "2a", 0, 0, 0.4955], ["Sr", "4b", 0, 0.5, 0.4962], ["Ti", "8c", 0.2497, 0.2497, 0.744], ["O", "8c", 0.2472, 0.2472, 0.5089], ["O", "8d", 0.2512, 0, 0.2589], ["O", "8d", 0.2527, 0, 0.7565]], "relaxed_in": "r²SCAN", "starting_structure": "an ordered model of a disordered alloy, made by putting other elements into a structure from the Materials Project or the Crystallography Open Database and relaxing it with the learned potential PET-OMat"}, "ground_state": {"method": "r²SCAN", "program": "dft", "energy_above_hull_meV_per_atom": 5, "magnetic_order": "none"}, "notes_on_the_results": {"notes": ["No barrier is given, since the search in the learned potential found no path through the crystal among the hops of up to 8.6 Å that it screened. It dropped 3 of those, for lying over about 5 eV halfway or for sliding to another resting place. Longer hops weren't tried."]}, "run_times": {"this_property": ["The learned potential PET-MAD, relaxations and nudged elastic bands for a vacancy's hops (79 atoms, minima and saddles relaxed again with 319 atoms): 2.3 min on 16 vCPUs (Intel Xeon)."]}}